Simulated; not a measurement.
{"formula": "Ga27As26N", "space_group": "P1", "property": "surface energy and band edges", "of": {"face": "(1 0 1)", "terminations": ["Ga, with As at 0.08 Å, Ga at 0.19 Å, As at 0.28 Å, Ga at 0.45 Å, As at 0.54 Å and Ga at 0.63 Å beneath it as cut", "As, with Ga at 0.09 Å, GaAs2 at 0.34 Å and As at 0.65 Å beneath it as cut"]}, "method": {"name": "r²SCAN on a slab", "program": "dft"}, "notes": ["The cut breaks 9.3 Ga–As (2.43 to 2.53 Å) bonds per nm², for the two new faces together.", "The slab's two sides differ, so its energy and stress are their means, and any pair of numbers is in the order of the terminations.", "The slab is bare and stoichiometric. A learned potential (PET-OMat) chose its cut."], "caution": "Some of these results are doubtful; see the notes after them.", "values": {"mean_surface_energy_J_per_m2": null, "ionisation_energy_eV": null, "electron_affinity_eV": null}, "structure": {"cell": {"a": 6.882, "b": 13.181, "c": 14.335, "alpha": 67.9, "beta": 85.42, "gamma": 85.01}, "sites": [["Ga", "1a", 0, 0, 0], ["Ga", "1a", 0.0177, 0.1609, 0.4059], ["Ga", "1a", 0.0405, 0.0774, 0.6989], ["Ga", "1a", 0.1148, 0.2237, 0.1156], ["Ga", "1a", 0.1475, 0.2975, 0.8168], ["Ga", "1a", 0.1812, 0.3713, 0.5194], ["Ga", "1a", 0.2198, 0.4449, 0.2231], ["Ga", "1a", 0.2599, 0.5225, 0.9256], ["Ga", "1a", 0.2938, 0.5942, 0.6295], ["Ga", "1a", 0.3386, 0.6636, 0.334], ["Ga", "1a", 0.3704, 0.7435, 0.0373], ["Ga", "1a", 0.4067, 0.8224, 0.7366], ["Ga", "1a", 0.4372, 0.8952, 0.4421], ["Ga", "1a", 0.482, 0.9686, 0.1477], ["Ga", "1a", 0.5194, 0.041, 0.8449], ["Ga", "1a", 0.573, 0.1292, 0.5289], ["Ga", "1a", 0.605, 0.1901, 0.2831], ["Ga", "1a", 0.6293, 0.2587, 0.9705], ["Ga", "1a", 0.6667, 0.3339, 0.6692], ["Ga", "1a", 0.7044, 0.3786, 0.3759], ["Ga", "1a", 0.7416, 0.4822, 0.0754], ["Ga", "1a", 0.7755, 0.5571, 0.7779], ["Ga", "1a", 0.8087, 0.6281, 0.4793], ["Ga", "1a", 0.8485, 0.6998, 0.1887], ["Ga", "1a", 0.8888, 0.7797, 0.8882], ["Ga", "1a", 0.9213, 0.8525, 0.5898], ["Ga", "1a", 0.9612, 0.9253, 0.2972], ["As", "1a", 0.0252, 0.804, 0.0298], ["As", "1a", 0.0615, 0.8817, 0.7291], ["As", "1a", 0.0897, 0.9627, 0.4333], ["As", "1a", 0.1371, 0.0294, 0.1391], ["As", "1a", 0.1745, 0.1032, 0.8408], ["As", "1a", 0.2103, 0.1797, 0.5378], ["As", "1a", 0.2466, 0.2488, 0.259], ["As", "1a", 0.2868, 0.3262, 0.9562], ["As", "1a", 0.3226, 0.3991, 0.6586], ["As", "1a", 0.368, 0.4664, 0.363], ["As", "1a", 0.3983, 0.5482, 0.066], ["As", "1a", 0.4342, 0.6257, 0.7666], ["As", "1a", 0.4671, 0.6983, 0.4716], ["As", "1a", 0.5096, 0.7718, 0.1768], ["As", "1a", 0.5456, 0.8452, 0.8783], ["As", "1a", 0.5833, 0.927, 0.577], ["As", "1a", 0.6216, 0.9983, 0.2883], ["As", "1a", 0.6572, 0.0671, 0.9875], ["As", "1a", 0.6947, 0.1435, 0.6832], ["As", "1a", 0.7669, 0.2855, 0.1136], ["As", "1a", 0.8032, 0.3612, 0.8104], ["As", "1a", 0.836, 0.4308, 0.5079], ["As", "1a", 0.8742, 0.5021, 0.2193], ["As", "1a", 0.9155, 0.5848, 0.917], ["As", "1a", 0.9494, 0.6567, 0.6188], ["As", "1a", 0.9932, 0.7295, 0.3248], ["N", "1a", 0.7264, 0.2146, 0.3984]], "relaxed_in": "r²SCAN", "starting_structure": "a calculated one from the Open Quantum Materials Database", "slab": {"atoms": 162, "thickness_A": 18.6, "surface_cell": {"a": 13.18, "b": 15.4, "gamma": 71.9}}}, "ground_state": {"method": "r²SCAN", "program": "dft", "energy_above_hull_meV_per_atom": 28, "magnetic_order": "none"}, "notes_on_the_results": {"notes": ["As cut, the slab seems to have an electric field inside, from a polar cut or from charge that passes between its sides, and it wasn't relaxed. Another termination of this face needn't have one. Such a field tilts a slab's levels, and makes its energy depend on its thickness. So its figures are unreliable, and none is given as a value.", "The remaining notes are on the crystal's structure and ground state.", "At its size, the gap in r²SCAN is typically 20 to 40% too narrow, by our tests, and can be under half the real one."], "on_the_method": {"known_error": "None applies, since it gives no value."}}, "run_times": {"this_property": ["The learned potential PET-OMat, first guess at the structure, which DFT may not use (54 atoms): 14 s on 4 vCPUs (AMD EPYC).", "The learned potential PET-OMat, screening and relaxations of candidate slabs, 5 runs (at most 128 atoms): from 1.7 min (1 face) to 13 min (12 faces) on 16 vCPUs, summing to 24 min.", "r²SCAN single point, 26 runs: from 44 s (54 atoms, 30 k-points) to 9.1 min (162 atoms, 20 k-points, cell with vacuum) on 16 vCPUs, summing to 1.7 h.", "r²SCAN single point, 2 runs (54 atoms, 36 k-points): 8.3 to 8.8 min each on 4 vCPUs (Intel Xeon).", "r²SCAN single point, 5 runs: from 5.7 min (216 atoms, 9 k-points, cell with vacuum) to 20 min (216 atoms, 20 k-points, cell with vacuum) on 32 vCPUs, summing to 68 min.", "r²SCAN relaxation in a fixed cell (108 atoms, 4 k-points, cell with vacuum, 4 steps): 7 s on one H100 GPU.", "r²SCAN relaxation in a fixed cell, 3 runs (4 k-points, cell with vacuum, 5 steps): from 1.7 min (108 atoms) to 2.9 min (162 atoms) on 16 vCPUs (AMD EPYC), summing to 7.1 min.", "r²SCAN single point with band energies, 4 runs: from 20 s (54 atoms, 12 k-points, bands at 1 k-point) to 8.4 min (162 atoms, 6 k-points, bands at 14 k-points, cell with vacuum) on 16 vCPUs (AMD EPYC), summing to 18 min.", "HSE06 single point (54 atoms, 4 k-points): 1.7 min on 32 vCPUs (AMD EPYC).", "Together these used 78 vCPU-hours and 7 s of an H100.", "These runs were for 10 cuts of its faces together."]}}